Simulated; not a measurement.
{"material": "ZrO2 with Al on 6.25% of the cation sites and Ta on 6.25% of the cation sites, as a (001) film at -2% biaxial strain", "series": ["Fluorite oxides with 2 Al on cation sites and 2 Ta on cation sites, in a cell of 32 formula units, as a (001) film at -2% strain: the host changes", "ZrO2 with 2 X on cation sites and 2 Ta on cation sites, in a cell of 32 formula units, as a (001) film at -2% strain: the element X changes", "ZrO2 with 2 Al on cation sites and 2 Ta on cation sites, in a cell of 32 formula units, as a (001) film: the strain changes"], "method": "Plane-wave PAW DFT in our DFT code, with static nuclei, in a neutral periodic cell of 32 formula units, Zr28Al2Ta2O64. Structures were searched with the learned potential PET-MAD, which also proposed the steps, and relaxed on r²SCAN+rVV10's forces at the k-point (¼, ¼, ¼). Values in r²SCAN, PBEsol and LDA are each relaxed again in that functional, on its own lattice, and HSE06's are single points on the r²SCAN+rVV10 structures. Energies, gaps and charges are taken on four k-points that include Γ, after a search for lower electronic states, which also tries spin in the main method, and in the others if the gap is narrow. A gap is between the last filled and the first empty level there, a defect's included. The smooth cutoff is centred at 570 eV, or 510 eV in HSE06. The film is a bulk cell with no surfaces, whose plane is held at this strain from the same composition's stress-free polar phase (positive is tensile). It can stretch and shear out of that plane. The polar phase's long axis is a, its polar and spacer layers alternate along b, and its polar axis is c. Space groups are those of the pure oxides. Each phase was tested for a plateau by relaxing its atoms further, towards 0.001 eV/Å, and then its cell if they moved, and any fall of over 0.5 meV per formula unit was kept. The cations are in one fixed quasi-random arrangement. VASP 6.6.1 repeated the r²SCAN+rVV10 points at (¼, ¼, ¼) and 600 eV. Coordinations are Hoppe's effective ones, with their weighted bond lengths. The search for the tetragonal phase leans against forms in which Hf and Zr lose their eighth bond, and of two searches for a sevenfold phase, one that keeps it whole is preferred to one that half collapses. Each rival phase is clamped to the same plane, in the lowest of the orientations that fit it best. The polar phase has the film's named orientation, and is listed again in its own lowest one, which is the fair match for its rivals. Lattices are in the first one's axes. The orientations that are tried follow the pure phase's shape and symmetry, so with dopants or vacancies an untried one can lie lower. The other methods keep the main one's orientations, which needn't be their lowest, as the functionals differ in how far they favour a denser one. A phase that wasn't found may last in an orientation that fits less well. Two cells' levels are lined up by the mean electrostatic potential at their O atoms. There is no vibrational, surface or interface energy.", "known_errors": ["The checks against measurements give mean differences, for r²SCAN+rVV10 unless another method is named. Our marks were set beforehand. A value's is in brackets, and changes between compositions or stresses have to be within 50% of their size, with 80% going the right way.", "The polar phase's lattice constants, against measured ones of HfO2 with Ce, Y or Zr and of ZrO2: 0.6% off on 16 values (mark 1%). This met our marks.", "The HSE06 gap, against a film of Hf0.5Zr0.5O2: 6% too high on 1 value (mark 10%). This met our marks.", "The tetragonal phase's energy over the monoclinic's at 0 K, against the heats of that change in hot HfO2 and ZrO2: 28% too high on 2 values (mark 30%); the change is 98% off. This missed our marks.", "Whether the dopants with which one lab found a high remanent polarisation (Y, La, Sr, Ba, Nd, Sm and Er) favour polar over monoclinic HfO2, at 6.25%, more than those with a low one (Al, Ga, In, Mg, Co and Ni): 42 of 42 pairs go the right way. This met our marks. The order within either group wasn't tested.", "Which way HfO2's phases move with more Y, Sr, Ba, Mg or Ce, against experiment: 5 of 6 go the right way. This met our marks. The wrong one is Mg's.", "Other dopants weren't checked, nor the effects of vacancies or strain.", "VASP's r²SCAN+rVV10 differs by 6% on 23 energies (of 36 meV per formula unit on average).", "In undoped crystals, on 33 energies (of 47 meV per formula unit on average), the differences from the RPA are 6% for r²SCAN+rVV10, 33% for r²SCAN, 13% for PBEsol, 35% for LDA and 50% for HSE06.", "A doped cell's stress-free phases are searched twice, the second time harder. So a lower form may remain.", "Another quasi-random arrangement of the dopants changed 84 energies between phases by 24% on average, and 28 meV per formula unit at most."], "energy_over_the_polar_phase_meV_per_formula_unit": {"monoclinic (P2₁/c)": {"r²SCAN+rVV10": -29.8, "r²SCAN": -42.4, "PBEsol": -45.8, "LDA": -34.9, "HSE06": -51.7, "r²SCAN+rVV10 in VASP": -30.6, "methods_agree_on_the_sign": "yes"}, "antipolar orthorhombic (Pbca)": {"r²SCAN+rVV10": -8.8, "r²SCAN": 0.8, "PBEsol": -9.0, "LDA": -16.8, "HSE06": 2.0, "r²SCAN+rVV10 in VASP": -9.6, "methods_agree_on_the_sign": "too close to tell"}, "tetragonal (P4₂/nmc)": {"r²SCAN+rVV10": 4.7, "r²SCAN": 5.8, "PBEsol": 6.7, "LDA": -7.2, "HSE06": 4.7, "r²SCAN+rVV10 in VASP": 4.6, "methods_agree_on_the_sign": "no"}, "best-oriented polar": {"r²SCAN+rVV10": -12.9, "r²SCAN": -9.4, "PBEsol": -13.7, "LDA": -17.5, "HSE06": -12.5, "r²SCAN+rVV10 in VASP": -14.4, "methods_agree_on_the_sign": "yes"}}, "lowest_of_these": {"r²SCAN+rVV10": "monoclinic", "r²SCAN": "monoclinic", "PBEsol": "monoclinic", "LDA": "monoclinic", "HSE06": "monoclinic", "r²SCAN+rVV10 in VASP": "monoclinic"}, "changes": {"from": "ZrO2 with Al on 6.25% of the cation sites and Ta on 6.25% of the cation sites, as a (001) film at 0% biaxial strain", "the monoclinic (P2₁/c) phase's energy over that of the polar phase in the film's named orientation, in meV per formula unit": {"r²SCAN+rVV10": -11.1, "r²SCAN": -14.5, "PBEsol": -8.7, "LDA": -6.1, "HSE06": -13.3, "methods_agree_on_the_sign": "yes"}, "the antipolar orthorhombic (Pbca) phase's energy over that of the polar phase in the film's named orientation, in meV per formula unit": {"r²SCAN+rVV10": -23.6, "r²SCAN": -22.7, "PBEsol": -22.5, "LDA": -24.8, "HSE06": -24.6, "methods_agree_on_the_sign": "yes"}, "the tetragonal (P4₂/nmc) phase's energy over that of the polar phase in the film's named orientation, in meV per formula unit": {"r²SCAN+rVV10": 1.0, "r²SCAN": 3.4, "PBEsol": -2.1, "LDA": -10.0, "HSE06": 1.5, "methods_agree_on_the_sign": "no"}, "the best-oriented polar phase's energy over that of the polar phase in the film's named orientation, in meV per formula unit": {"r²SCAN+rVV10": -12.9, "r²SCAN": -9.4, "PBEsol": -13.7, "LDA": -17.5, "HSE06": -12.5, "methods_agree_on_the_sign": "yes"}, "the polar phase's gap, in eV": {"r²SCAN+rVV10": -0.03, "r²SCAN": -0.02, "PBEsol": -0.04, "LDA": -0.07, "HSE06": -0.03, "methods_agree_on_the_sign": "too close to tell"}, "the polar phase's last filled and first empty levels, in eV": {"HSE06": [0.06, 0.03]}}, "phases": {"polar orthorhombic (Pca2₁)": {"search": "PET-MAD relaxed 17 starts, of which 17 kept this phase, and r²SCAN+rVV10 refined 1.", "r²SCAN+rVV10": {"a_b_c_A": [5.167, 4.919, 5.122], "angles_deg": [90.9, 89.3, 90.0], "volume_per_cation_site_A3": 32.54, "by_element": {"Al": {"coordination": 5.3, "bond_A": 1.921, "bader_charge_e": 2.6}, "Zr": {"coordination": 6.7, "bond_A": 2.127, "bader_charge_e": 2.69}, "Ta": {"coordination": 6.6, "bond_A": 2.03, "bader_charge_e": 3.03}, "O": {"coordination": 3.3, "bond_A": 2.103, "bader_charge_e": -1.35}}, "mean_anion_shifts_from_fluorite_A": {"tetragonal_along_a": 0.354, "polar_along_c": 0.279, "antipolar_along_c": 0.31}, "mean_stress_in_the_plane_GPa": -8.9, "rms_shift_from_the_pure_phase_A": 0.11}, "r²SCAN": {"a_b_c_A": [5.189, 4.93, 5.133], "angles_deg": [90.9, 89.2, 90.0]}, "PBEsol": {"a_b_c_A": [5.152, 4.912, 5.112], "angles_deg": [90.8, 89.2, 90.0]}, "LDA": {"a_b_c_A": [5.103, 4.877, 5.076], "angles_deg": [90.8, 89.3, 90.0]}, "gap_eV": {"r²SCAN+rVV10": 4.12, "r²SCAN": 4.14, "PBEsol": 3.62, "LDA": 3.6, "HSE06": 5.25}}, "monoclinic (P2₁/c)": {"search": "PET-MAD relaxed 20 starts, of which 20 kept this phase, and r²SCAN+rVV10 refined 4.", "r²SCAN+rVV10": {"a_b_c_A": [5.167, 4.919, 5.34], "angles_deg": [97.5, 89.7, 90.0], "volume_per_cation_site_A3": 33.64, "by_element": {"Al": {"coordination": 5.5, "bond_A": 1.939, "bader_charge_e": 2.6}, "Zr": {"coordination": 6.6, "bond_A": 2.121, "bader_charge_e": 2.67}, "Ta": {"coordination": 6.6, "bond_A": 2.029, "bader_charge_e": 3.04}, "O": {"coordination": 3.3, "bond_A": 2.101, "bader_charge_e": -1.35}}, "mean_stress_in_the_plane_GPa": -7.2}, "r²SCAN": {"a_b_c_A": [5.189, 4.93, 5.369], "angles_deg": [97.7, 89.7, 90.0]}, "PBEsol": {"a_b_c_A": [5.152, 4.912, 5.343], "angles_deg": [97.9, 89.7, 90.0]}, "LDA": {"a_b_c_A": [5.103, 4.877, 5.297], "angles_deg": [97.9, 89.7, 90.0]}, "gap_eV": {"r²SCAN+rVV10": 3.98, "r²SCAN": 4.0, "PBEsol": 3.44, "LDA": 3.43, "HSE06": 5.07}, "last_filled_and_first_empty_levels'_shifts_from_the_polar_phase_eV": {"HSE06": [-0.06, -0.24]}}, "antipolar orthorhombic (Pbca)": {"search": "PET-MAD relaxed 18 starts, of which 18 kept this phase, and r²SCAN+rVV10 refined 3.", "r²SCAN+rVV10": {"a_b_c_A": [5.167, 4.919, 5.226], "angles_deg": [89.9, 89.8, 90.0], "volume_per_cation_site_A3": 33.21, "by_element": {"Al": {"coordination": 4.9, "bond_A": 1.931, "bader_charge_e": 2.59}, "Zr": {"coordination": 6.7, "bond_A": 2.147, "bader_charge_e": 2.69}, "Ta": {"coordination": 6.6, "bond_A": 2.046, "bader_charge_e": 3.03}, "O": {"coordination": 3.3, "bond_A": 2.121, "bader_charge_e": -1.35}}, "mean_stress_in_the_plane_GPa": 1.4}, "r²SCAN": {"a_b_c_A": [5.189, 4.93, 5.235], "angles_deg": [89.9, 89.9, 90.0]}, "PBEsol": {"a_b_c_A": [5.152, 4.912, 5.215], "angles_deg": [90.0, 89.7, 90.0]}, "LDA": {"a_b_c_A": [5.103, 4.877, 5.178], "angles_deg": [90.0, 89.7, 90.0]}, "gap_eV": {"r²SCAN+rVV10": 3.97, "r²SCAN": 3.96, "PBEsol": 3.48, "LDA": 3.48, "HSE06": 5.09}, "last_filled_and_first_empty_levels'_shifts_from_the_polar_phase_eV": {"HSE06": [-0.05, -0.21]}}, "tetragonal (P4₂/nmc)": {"search": "PET-MAD relaxed 18 starts, of which 18 kept this phase, and r²SCAN+rVV10 refined 3.", "r²SCAN+rVV10": {"a_b_c_A": [5.167, 4.919, 5.117], "angles_deg": [89.8, 88.9, 90.0], "volume_per_cation_site_A3": 32.51, "by_element": {"Al": {"coordination": 4.0, "bond_A": 1.804, "bader_charge_e": 2.59}, "Zr": {"coordination": 6.6, "bond_A": 2.13, "bader_charge_e": 2.69}, "Ta": {"coordination": 6.1, "bond_A": 2.007, "bader_charge_e": 3.04}, "O": {"coordination": 3.1, "bond_A": 2.093, "bader_charge_e": -1.35}}, "mean_stress_in_the_plane_GPa": -8.9, "rms_shift_from_the_pure_phase_A": 0.21, "share_of_Hf_and_Zr_with_eight_bonds_of_those_that_vacancies_allow": 0.82}, "r²SCAN": {"a_b_c_A": [5.189, 4.93, 5.13], "angles_deg": [89.8, 88.9, 90.0]}, "PBEsol": {"a_b_c_A": [5.152, 4.912, 5.107], "angles_deg": [89.7, 88.7, 90.0]}, "LDA": {"a_b_c_A": [5.103, 4.877, 5.059], "angles_deg": [90.0, 89.5, 90.0]}, "gap_eV": {"r²SCAN+rVV10": 4.21, "r²SCAN": 4.24, "PBEsol": 3.71, "LDA": 3.66, "HSE06": 5.34}, "last_filled_and_first_empty_levels'_shifts_from_the_polar_phase_eV": {"HSE06": [-0.08, 0.02]}}, "best-oriented polar": {"search": "PET-MAD relaxed 19 starts, of which 19 kept this phase, and r²SCAN+rVV10 refined 1.", "r²SCAN+rVV10": {"a_b_c_A": [5.167, 4.919, 5.283], "angles_deg": [90.4, 89.0, 90.0], "volume_per_cation_site_A3": 33.56, "by_element": {"Al": {"coordination": 5.8, "bond_A": 1.963, "bader_charge_e": 2.6}, "Zr": {"coordination": 6.5, "bond_A": 2.138, "bader_charge_e": 2.69}, "Ta": {"coordination": 6.4, "bond_A": 2.034, "bader_charge_e": 3.03}, "O": {"coordination": 3.2, "bond_A": 2.116, "bader_charge_e": -1.35}}, "mean_stress_in_the_plane_GPa": 0.8}, "r²SCAN": {"a_b_c_A": [5.189, 4.93, 5.305], "angles_deg": [90.4, 88.9, 90.0]}, "PBEsol": {"a_b_c_A": [5.152, 4.912, 5.269], "angles_deg": [90.4, 89.0, 90.0]}, "LDA": {"a_b_c_A": [5.103, 4.877, 5.22], "angles_deg": [90.4, 89.1, 90.0]}, "gap_eV": {"r²SCAN+rVV10": 4.15, "r²SCAN": 4.16, "PBEsol": 3.66, "LDA": 3.64, "HSE06": 5.28}, "last_filled_and_first_empty_levels'_shifts_from_the_polar_phase_eV": {"HSE06": [-0.05, -0.02]}}, "non-polar orthorhombic (Pbcn)": {"not_found": "It wasn't found without stress, so it wasn't tried as a film."}}, "r²SCAN+rVV10_structure_of_the_polar_phase": {"cell_A": [[10.334, 0.0, 0.0], [0.0, 9.838, 0.0], [0.129, -0.155, 10.243]], "fractional_positions": {"Al": "0.0258 0.9891 0.0286; 0.5340 0.4952 0.5182", "Zr": "0.0185 0.0117 0.4928; 0.9839 0.2353 0.2415; 0.9852 0.2350 0.7487; 0.0149 0.5122 0.9982; 0.0110 0.5073 0.5004; 0.9802 0.7400 0.2533; 0.9839 0.7482 0.7539; 0.2370 0.0122 0.2468; 0.2296 0.0123 0.7521; 0.2607 0.2406 0.9961; 0.2690 0.2507 0.4992; 0.2332 0.5100 0.7459; 0.2662 0.7472 0.9939; 0.2637 0.7390 0.4983; 0.5117 0.0096 0.0027; 0.5144 0.0103 0.4964; 0.4860 0.2505 0.2565; 0.4841 0.2399 0.7500; 0.5167 0.5114 0.9943; 0.4834 0.7358 0.2513; 0.7333 0.0119 0.2439; 0.7342 0.0113 0.7513; 0.7672 0.2380 0.9973; 0.7664 0.2408 0.4983; 0.7282 0.5091 0.2527; 0.7364 0.5090 0.7491; 0.7687 0.7491 0.0018; 0.7599 0.7405 0.5013", "Ta": "0.2294 0.5136 0.2454; 0.4833 0.7333 0.7400", "O": "0.1285 0.1368 0.1166; 0.1207 0.1501 0.3692; 0.1329 0.1456 0.6190; 0.1228 0.1539 0.8683; 0.0669 0.4144 0.1832; 0.1861 0.4165 0.4211; 0.0667 0.4099 0.6776; 0.1873 0.4182 0.9318; 0.1356 0.6457 0.1282; 0.1104 0.6414 0.3733; 0.1324 0.6455 0.6244; 0.1182 0.6505 0.8750; 0.0645 0.9100 0.1868; 0.1868 0.9097 0.4261; 0.0684 0.9112 0.6763; 0.1765 0.9191 0.9410; 0.3814 0.1161 0.1280; 0.3694 0.1103 0.3770; 0.3807 0.0988 0.6270; 0.3674 0.1015 0.8773; 0.3089 0.3476 0.1905; 0.4386 0.3563 0.4398; 0.3145 0.3363 0.6845; 0.4323 0.3399 0.9322; 0.3744 0.5980 0.1193; 0.3471 0.6137 0.3574; 0.3955 0.5999 0.6100; 0.3722 0.6061 0.8636; 0.3208 0.8439 0.1699; 0.4320 0.8393 0.4312; 0.3174 0.8260 0.6913; 0.4362 0.8372 0.9184; 0.6314 0.1484 0.1250; 0.6184 0.1480 0.3744; 0.6308 0.1405 0.6252; 0.6127 0.1463 0.8766; 0.5632 0.4139 0.1758; 0.6820 0.4128 0.4392; 0.5662 0.4098 0.6804; 0.6860 0.4142 0.9294; 0.6298 0.6484 0.1236; 0.6036 0.6352 0.3812; 0.6276 0.6407 0.6253; 0.6140 0.6545 0.8677; 0.5619 0.9131 0.1845; 0.6838 0.9111 0.4308; 0.5612 0.8974 0.6819; 0.6837 0.9169 0.9371; 0.8882 0.0927 0.1103; 0.8700 0.1015 0.3675; 0.8815 0.0997 0.6187; 0.8603 0.1138 0.8636; 0.8138 0.3329 0.1854; 0.9354 0.3358 0.4284; 0.8175 0.3387 0.6782; 0.9356 0.3421 0.9319; 0.8804 0.6015 0.1274; 0.8612 0.6030 0.3775; 0.8817 0.6062 0.6274; 0.8679 0.6101 0.8771; 0.8114 0.8343 0.1886; 0.9333 0.8360 0.4369; 0.8116 0.8360 0.6875; 0.9369 0.8530 0.9421"}}, "run_times": ["one phase's search with PET-MAD, and its r²SCAN+rVV10 relaxations in our DFT code, 10 runs (96 atoms): 226 to 1,934 s each on 8 vCPUs (AMD EPYC, Intel Xeon).", "tighter r²SCAN+rVV10 relaxations of the phases in our DFT code, 6 runs (96 atoms): 47 to 111 s each on 8 vCPUs (AMD EPYC 9755, Intel Xeon).", "one phase's r²SCAN+rVV10 relaxations in our DFT code as a clamped film, with starts and steps from PET-MAD, 5 runs (96 atoms): 174 to 1,174 s each on 8 vCPUs (AMD EPYC 9755, Intel Xeon).", "r²SCAN+rVV10 single points in our DFT code, with a search for lower electronic states and Bader charges (96 atoms): 1,443 s on 8 vCPUs (AMD EPYC 9755).", "the phases, bands and saddle relaxed again in r²SCAN, in our DFT code, with steps from PET-MAD (96 atoms): 2,052 s on 8 vCPUs (AMD EPYC 9755).", "tighter r²SCAN relaxations of the phases in our DFT code (96 atoms): 270 s on 8 vCPUs (AMD EPYC 9755).", "r²SCAN single points in our DFT code, with a search for lower electronic states (96 atoms): 712 s on 8 vCPUs (AMD EPYC 9755).", "the phases, bands and saddle relaxed again in PBEsol, in our DFT code, with steps from PET-MAD (96 atoms): 1,433 s on 8 vCPUs (AMD EPYC 9755).", "tighter PBEsol relaxations of the phases in our DFT code (96 atoms): 148 s on 8 vCPUs (AMD EPYC 9755).", "PBEsol single points in our DFT code, with a search for lower electronic states (96 atoms): 139 s on 8 vCPUs (AMD EPYC 9755).", "the phases, bands and saddle relaxed again in LDA, in our DFT code, with steps from PET-MAD (96 atoms): 1,842 s on 8 vCPUs (AMD EPYC 9755).", "tighter LDA relaxations of the phases in our DFT code (96 atoms): 166 s on 8 vCPUs (AMD EPYC 9755).", "LDA single points in our DFT code, with a search for lower electronic states (96 atoms): 158 s on 8 vCPUs (AMD EPYC 9755).", "HSE06 single points in our DFT code, with a search for lower electronic states (96 atoms): 64 s on one H100."]}